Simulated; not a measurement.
{"step": "CH3CH2I* → CH2CH2I* + H*", "covered_by": "CH2CHCH2*, 3 in the cell, or 2.9 a nm²", "face": "Ir(111)", "about": "Part of a network of reactions for the thermal atomic layer deposition of Ir on itself. The slab was cut from the crystal at rev-vdW-DF2's lattice (a = 3.859 Å), and is 11.1 Å thick, with its lowest 67% of atoms held. In rev-vdW-DF2's tests of this slab with Cl, CO and an adatom, a finer k-mesh than the energies' moved an energy of adsorption by up to 0.02 eV (1.0%), a wider cell (where the site was the same) by 0.05 eV (2.3%), and more held layers by 0.06 eV (2.9%), where the percentages are of those energies' mean size.", "method": "Plane-wave PAW DFT in our DFT code. rev-vdW-DF2 made the structures and vibrations, from starts that learned potentials proposed, and r²SCAN+rVV10, optB88-vdW and RPBE are single points on those structures. optB88-vdW is close kin to rev-vdW-DF2, so their agreement shows little. RPBE has no dispersion, so it binds large fragments too weakly, to the slab and to each other. A star marks what is adsorbed. Energies are electronic, with no zero-point energy unless they say so. PET-MAD ran with D3 dispersion. The slab is Ir96, with its lowest 64 atoms held, in a cell of 1.03 nm² by 30 Å, with a dipole correction. Its k-mesh is 2×2 shifted for structures and 3×3 shifted for energies, which are extrapolated from a Gaussian smearing of 0.2 eV. Each energy had a search for lower electronic states. rev-vdW-DF2's also tested for a magnet, and the other methods have spin only where it found one. In a bond or a structure the slab's atoms are marked (s) and the layer's (l), and z is from the slab's highest atom under the layer alone. Atoms count as bonded within 1.22 times the sum of their covalent radii plus 0.1 Å, and hollows of different stacking aren't told apart. Wavenumbers are with the slab held still, so by the reduced mass the stretch of a bond to one of its atoms is too low, by up to about half where that atom is much the lighter. The layer is held still too, so the stretch of a heavy atom's bond to one of its light atoms can be several times too low. The layer's copies are spectators, and whatever the equation names is added to them. Every structure has that same count, which stay whole on the slab but are arranged anew, and its energy is taken against the layer alone, as its own search arranged it, which needn't be the lowest way. What is added can squeeze the spectators into the rest of a small cell, which can cost more than on a wide face at this coverage. Only a metal atom that is added, bare or in a complex, may bond to spectators, and not if one of its ligands is their like. Any other bond to one counts as another species, and so as another step. Whether such a layer would form, or last at a process's temperature, isn't tested here. Each reactant and product is at its lowest found, in a cell of its own with the whole layer.", "the_layer_alone_in_rev-vdW-DF2": {"copies_by_their_bonds": {"C to 1 Ir (×3)": 3}}, "search": "The learned potential PET-MAD began 18 scans and 40 guesses with the bonds half made, tried tops in 112 further arrangements of the spectators, and refined the lowest. DFT tried 2 of its lowest paths, and a lower one may exist. Moves between sites, of the spectators too, are taken to be faster than the step.", "known_errors": ["Against 15 barriers of small molecules on Ru, Rh, Ir and NiAl, derived from measurements (three are those of functionals that match molecular beams, one of them RPBE), the mean absolute error was 0.41 eV (46% of the mean size) in rev-vdW-DF2, 0.50 (55%) in r²SCAN+rVV10, 0.35 (39%) in optB88-vdW and 0.16 (18%) in RPBE. On average rev-vdW-DF2 put the 7 from the gas 0.56 eV (77%) too low, the 5 splittings on the surface 0.29 eV (31%) too low and the 3 recombinations 0.28 eV (22%) too high. In rev-vdW-DF2, 29 differences between them of over 0.2 eV (0.87 on average) were 58% off, and 86% had the right sign. So rev-vdW-DF2 missed our pass mark (0.2 eV and 25%, with differences under 50% off and 85% right in sign). RPBE met it. Trends between faces are barely tested. No measured case had a halogen, a precursor or a large ligand, or was on Mo or a silicide.", "That check is of clean faces. Among spectators only two values were checked, water's binding among O on Ru and CO's barrier to burning among O on Rh (with 0.44 of a layer, against the measured 0.5), and the mean absolute error was 0.18 eV (20% of the mean size) in rev-vdW-DF2, 0.33 (37%) in r²SCAN+rVV10, 0.18 (21%) in optB88-vdW and 0.27 (30%) in RPBE. These are too few for a pass.", "A lower arrangement may exist. A fragment that is no step's reactant has seldom had such a start.", "Of 161 random states and tops on covered faces, a search twice as long from another seed found one lower by over 0.1 eV for 29 (18%), by 1.12 eV at most, and only a higher one for 25. It found one for 1 of the 2 that had none.", "In 14 random cases with no spin in the narrower cells, VASP's r²SCAN+rVV10 gave the saddles' heights over their two ends within 0.008 eV of this program's on average (1.0% of their mean size), and 0.04 eV at worst."], "outcome": "The top is a saddle that was converged on DFT's forces, with a negative curvature along its mode. DFT relaxations from its two sides gave the structures before and after it. Those could stop at 0.05 eV/Å, so either may be a shelf and no true minimum.", "top_above_the_reactants_eV": {"covered": {"rev-vdW-DF2": 0.34, "r²SCAN+rVV10": 0.38, "optB88-vdW": 0.45, "RPBE": 0.54, "range": "0.20 eV, 47% of their mean size (0.11 eV without RPBE)"}, "clean": {"rev-vdW-DF2": 0.22, "r²SCAN+rVV10": 0.23, "optB88-vdW": 0.24, "RPBE": 0.29}}, "top_above_the_free_molecule_eV": {"covered": {"rev-vdW-DF2": -0.48, "r²SCAN+rVV10": -0.62, "optB88-vdW": -0.36, "RPBE": 1.33, "range": "1.95 eV, 280% of their mean size (0.26 eV without RPBE)", "signs": "differ, but only by RPBE's"}, "clean": {"rev-vdW-DF2": -0.96, "r²SCAN+rVV10": -1.19, "optB88-vdW": -0.9, "RPBE": 0.14}}, "top_above_the_products_eV": {"covered": {"rev-vdW-DF2": 0.31, "r²SCAN+rVV10": 0.48, "optB88-vdW": 0.23, "RPBE": -0.13, "range": "0.61 eV, 212% of their mean size (0.25 eV without RPBE)"}, "clean": {"rev-vdW-DF2": 0.36, "r²SCAN+rVV10": 0.48, "optB88-vdW": 0.38, "RPBE": 0.18}}, "reaction_energy_eV": {"covered": {"rev-vdW-DF2": 0.03, "r²SCAN+rVV10": -0.1, "optB88-vdW": 0.22, "RPBE": 0.67, "range": "0.77 eV, 302% of their mean size (0.32 eV without RPBE)", "signs": "differ"}, "clean": {"rev-vdW-DF2": -0.15, "r²SCAN+rVV10": -0.26, "optB88-vdW": -0.14, "RPBE": 0.1}}, "rise_of_the_top_from_the_clean_face_eV": {"rev-vdW-DF2": 0.47, "r²SCAN+rVV10": 0.57, "optB88-vdW": 0.54, "RPBE": 1.2, "range": "0.73 eV, 105% of their mean size (0.10 eV without RPBE)", "signs": "agree"}, "rates": {"about": "By transition-state theory, at kT/h over the highest in free energy of the top and the two sides, with no tunnelling, diffusion or count of equivalent paths. Where two fragments meet, a constant is per site, and is to be multiplied by both coverages. The adsorbate's atoms vibrate harmonically on a rigid slab, with imaginary modes and those under 50 cm⁻¹ raised to that, which understates the entropy of what is loosely bound. They leave out the layer's own vibrations and the entropy of its arrangements.", "°C": [200, 300, 400], "forward": {"rev-vdW-DF2_zero_point_change_to_the_top_eV": -0.16, "rev-vdW-DF2_prefactor_over_the_top_at_300_°C_per_s": "3.5e+12", "log10_rate_constant_per_s": {"rev-vdW-DF2": [10.6, 11.0, 11.3], "r²SCAN+rVV10": [10.2, 10.7, 11.0], "optB88-vdW": [9.4, 10.0, 10.5], "RPBE": [5.8, 6.9, 7.7], "range": [4.8, 4.1, 3.6], "range_without_RPBE": [1.2, 1.0, 0.8]}}, "backward": {"rev-vdW-DF2_zero_point_change_to_the_top_eV": -0.06, "rev-vdW-DF2_prefactor_over_the_top_at_300_°C_per_s": "5.8e+13", "log10_rate_constant_per_s": {"rev-vdW-DF2": [10.9, 11.5, 11.9], "r²SCAN+rVV10": [9.1, 10.0, 10.6], "optB88-vdW": [11.8, 12.3, 12.5], "RPBE": [13.0, 13.1, 13.1], "range": [3.9, 3.1, 2.5], "range_without_RPBE": [2.7, 2.3, 1.9]}}, "from_the_gas": {"about": "Of an ideal gas that is trapped at every collision, and then either leaves or takes this step, on 15 sites a nm². It assumes a free way to where the path begins, which may be a ready hole in the layer, so the real chance may be orders of magnitude lower.", "collisions_per_site_and_s_at_10_Pa": [6500.0, 5900.0, 5400.0], "log10_chance_per_collision_if_the_way_in_is_free": {"rev-vdW-DF2": [0.0, 0.0, -0.1], "r²SCAN+rVV10": [0.0, 0.0, 0.0], "optB88-vdW": [0.0, -0.2, -0.5], "RPBE": [-19.7, -17.0, -15.0], "range": [19.7, 17.0, 15.0], "range_without_RPBE": [0.0, 0.2, 0.5]}}}, "in_rev-vdW-DF2": {"apart": {"CH3CH2I*": "I to 1 Ir", "CH2CH2I*": "C to 1 Ir; I to 3 Ir", "H*": "H to 1 Ir"}, "along_the_path": {"before": {"eV_against_the_top_on_the_structures_mesh": -0.25, "parting_C1–H3_Å": 1.1, "bonded": "I to 3 Ir"}, "top": {"eV_against_the_top_on_the_structures_mesh": 0.0, "parting_C1–H3_Å": 1.27, "bonded": "H to 1 Ir; I to 3 Ir"}, "after": {"eV_against_the_top_on_the_structures_mesh": -0.7, "parting_C1–H3_Å": 2.91, "bonded": "H to 1 Ir; I to 3 Ir"}}, "at_the_top": {"bonds_to_the_slab_Å": {"H3–Ir(s)": [1.91], "I8–Ir(s)": [2.75, 2.75, 2.76]}, "own_bonds_Å": {"C1–H2": 1.09, "C1–H3": 1.27, "C1–H4": 1.1, "C1–C5": 1.42, "C5–H6": 1.09, "C5–H7": 1.09}, "bader_charge_e": 0.12, "bader_charges_e": {"C1": -0.03, "H2": 0.03, "H3": 0.03, "H4": 0.04, "C5": -0.1, "H6": 0.03, "H7": 0.03, "I8": 0.09}, "work_function_eV": {"the_layer_alone": 4.14, "with_it": 4.15}, "wavenumbers_cm-1": "197i 43 67 73 82 119 201 294 352 549 649 835 864 933 1124 1179 1262 1402 1438 1518 2997 3050 3076 3143", "to_the_nearest_spectators_Å": ["I8–H(l) 2.87", "I8–H(l) 2.88", "I8–H(l) 3.89"], "structure_Å": "C1 0.00 0.00 2.98; H2 0.92 0.60 3.00; H3 -0.21 0.02 1.73; H4 0.19 -1.07 3.08; C5 -1.07 0.51 3.76; H6 -1.02 1.51 4.19; H7 -1.82 -0.16 4.18; I8 -2.92 1.51 2.01; Ir(s) -0.12 -0.10 -0.18; Ir(s) -2.88 -0.11 -0.22; Ir(s) -4.29 2.31 -0.24; Ir(s) -1.49 2.29 -0.22; H(l) -5.41 0.17 2.47; H(l) -3.00 4.35 2.47; H(l) -2.80 -2.38 2.18"}}, "notes": ["Past the top further bonds part, to give C2H4* + H* + I*, so the path doesn't end at the equation's products.", "Where a top lies below the reactants or the products, the barrier is only the rise to the higher of those.", "In RPBE the reactant lies above the free molecule at this structure, so barriers and rates from that state mean little there."], "doubts": ["The barrier to getting through the layer from the gas has no estimate here, and may be what limits this step."], "run_times": ["a search for a fragment's layers with the learned potential PET-MAD (152 atoms): 3,305 s on 16 vCPUs (AMD EPYC).", "anneals by molecular dynamics, and relaxations with a learned potential, and not DFT (120 atoms): 92 s on one shared H100.", "relaxations with a learned potential, and not DFT (120 atoms): 2 s on one shared H100.", "rev-vdW-DF2 relaxation of a slab in our DFT code, 5 runs (120 atoms): 98 to 184 s each on 16 vCPUs (AMD EPYC, Intel Xeon).", "rev-vdW-DF2 single point on a slab in our DFT code, with a search for lower electronic states, 3 runs (120 to 128 atoms): 51 to 502 s each on 16 vCPUs (AMD EPYC).", "a search for a fragment's poses with the learned potential PET-MAD (104 atoms): 431 s on 16 vCPUs (AMD EPYC).", "a search for a step's saddles with the learned potential PET-MAD, 2 runs (104 to 128 atoms): 778 to 2,118 s each on 16 vCPUs (AMD EPYC, Intel Xeon).", "a search for a fragment's poses among spectators with the learned potential PET-MAD (128 atoms): 602 s on 16 vCPUs (Intel Xeon).", "rev-vdW-DF2 search for a saddle and its ends in our DFT code, with the learned potential PET-MAD choosing the steps (128 atoms): 3,631 s on 16 vCPUs (Intel Xeon).", "r²SCAN+rVV10 single point on a slab in our DFT code, with a search for lower electronic states, 2 runs (120 to 128 atoms): 239 to 338 s each on 16 vCPUs (AMD EPYC, Intel Xeon).", "optB88-vdW single point on a slab in our DFT code, with a search for lower electronic states, 2 runs (120 to 128 atoms): 108 to 170 s each on 16 vCPUs (AMD EPYC, Intel Xeon).", "RPBE single point on a slab in our DFT code, with a search for lower electronic states, 2 runs (120 to 128 atoms): 60 to 83 s each on 16 vCPUs (AMD EPYC, Intel Xeon).", "rev-vdW-DF2 force constants of an adsorbate by finite differences in our DFT code, 2 runs (128 atoms): 1,273 to 2,397 s each on 16 vCPUs (Intel Xeon)."]}